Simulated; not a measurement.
{"formula": "Cu2HgSnS4", "space_group": "I-42m", "property": "point defect", "of": {"defect": "Sn on Cu's site"}, "method": {"name": "r²SCAN supercell at one k-point, searched from several starting structures in PBEsol, corrected for its size, and set against HSE06's band edges", "program": "VASP 6.6.1, with our DFT code for the band edges and the permittivity, and pydefect 0.10.1 for the correction", "known_error": "This sort of defect wasn't checked systematically, but donors' levels deeper than 0.1 eV were 0.4 eV from measured ones on average, and anion vacancies' 0.6 eV; formation energies were 0.5 eV off for Schottky and Frenkel pairs, nearly all in halides, and a like calculation of neutral oxygen vacancies was 0.8 eV off; those tests had no host whose gap r²SCAN closes."}, "notes": ["The remaining notes are on the crystal's structure and ground state.", "r²SCAN puts Cu's and Ag's filled d levels too high, so such a compound's gap is typically 0.6 to 1.1 eV too narrow, and can close."], "caution": "Some of these results are doubtful; see the notes after them.", "values": {"host_band_gap_eV": 0.69, "stable_charges": [3, 2, 1, 0], "further_charges_may_be_stable": true, "transition_levels": [{"charges": "+3/+2", "above_valence_band_eV": 0.33, "below_conduction_band_eV": 0.36}, {"charges": "+2/+1", "above_valence_band_eV": 0.35, "below_conduction_band_eV": 0.34}, {"charges": "+1/0", "above_valence_band_eV": 0.69, "below_conduction_band_eV": 0.0, "kind": "shallow donor"}], "formation_energy_with_fermi_level_at_valence_band_top_eV": {"+3": 0.28, "+2": 0.61, "+1": 0.97, "0": 1.65}, "formation_energy_with_fermi_level_in_mid_gap_eV": 1.3, "growth_for_these_energies": {"favours_the_defect": "most", "chemical_potentials_from_elements_at_0_K_eV": {"Sn": -0.51, "Cu": -0.35}, "in_equilibrium_with": ["the phases into which the crystal would decompose, in its place", "elemental Hg", "solid SnS₂ from the Materials Project", "solid Cu₃SnS₄ from Alexandria"]}, "unpaired_electrons": {"+3": 0, "+2": 1, "+1": 0}, "capture_of_a_carrier": {"charge_before": 1, "captures": "hole", "zero_phonon_line_eV": 0.35, "relaxation_energy_eV": 0.15, "mean_phonon_energy_meV": 14, "huang_rhys_factor": 10.8, "classical_barrier_to_nonradiative_capture_eV": 0.07, "emission_peak_if_radiative_eV": null, "emission_width_at_300_K_eV": null}}, "structure": {"cell": {"a": 5.587, "c": 10.934}, "sites": [["Cu", "4d", 0, 0.5, 0.25], ["Hg", "2a", 0, 0, 0], ["Sn", "2b", 0, 0, 0.5], ["S", "8i", 0.2399, 0.2399, 0.3588]], "relaxed_in": "r²SCAN", "starting_structure": "a calculated one from the Materials Project"}, "ground_state": {"method": "r²SCAN", "program": "our DFT code", "energy_above_hull_meV_per_atom": 6, "magnetic_order": "none"}, "notes_on_the_results": {"notes": ["Charges from +3 to +1 were calculated, in a supercell of 48 atoms whose images lie 10.4 Å apart. There, at one mean-value k-point, away from Γ, VASP relaxed nine defect structures with PBEsol, and then, with r²SCAN, the best at each charge that the defect held. A relaxation stops, often at its first step in the second functional, once it is predicted to gain under 4 meV more in the first or 8 meV in the second, and that gain is counted. One that runs out of steps may have up to 50 meV left. The size correction (after Kumagai and Oba) uses a static permittivity of 18.3 to 18.4 by axis, from our DFT code's perturbation theory with r²SCAN. That functional gives this crystal next to no gap, so the permittivity is a rough one, from a coarse k-mesh that avoids the points of high symmetry.", "Aligned by the mean electrostatic potential, HSE06's valence-band top lies 0.58 eV below r²SCAN's, and its conduction-band bottom 0.11 eV above r²SCAN's, whose gap is 0.00 eV with the supercell's settings. Since its bands meet or nearly do, r²SCAN's edges needn't be the same states as HSE06's, so whatever rests on them is rough. Spin–orbit coupling is left out, and may narrow that gap by up to a few tenths of an eV. Unless it is said below, a deep level stays put while those edges move, so its depth changes by that edge's shift.", "The level (+1/0) is shallow: no supercell had that charge, and a hydrogen-like model with a calculated band mass of 0.088 free-electron masses binds it by under 0.01 eV.", "At a charge of +3, it has 4 S at 2.45 Å, where Cu had 4 S at 2.31 Å. At a charge of +2, with one unpaired electron and 71% of the atoms' spin on one Sn and four S, it has 4 S at 2.59 to 2.62 Å, where Cu had 4 S at 2.31 Å. At a charge of +1, it has 4 S at 2.70 to 2.77 Å, where Cu had 4 S at 2.31 Å.", "These energies put the crystal 6 meV per atom above its competing phases of other formulas, which is within the functional's error, so it is taken as level with them, which narrows the chemical potentials' range or fixes them.", "At a charge of +1 the defect can capture a hole from the valence-band top, which frees 0.35 eV. The atoms then move, by 5.2 amu^½ Å in mass-weighted distance, and give 0.15 eV to phonons, so the emission peaks at 0.20 eV. By the forces that set off that motion, the phonons' mean energy is 14 meV, and so the Huang–Rhys factor is 11. That makes the band 0.11 eV wide at half its height in the cold, and 0.21 eV at 300 K. The two states' parabolas cross 0.07 eV up, which is the classical barrier to capture without light. Any error in HSE06's gap passes into these energies. Stiff modes rule the phonons' mean energy, so the Huang–Rhys factor is a lower bound. By these energies so much of what the capture frees goes to phonons that it would hardly give light, so its peak and width are only for information. In our tests in GaN, this method's emission peaks were 0.15 to 0.9 eV too low.", "No run was made at a charge of 0, so a deeper state there isn't ruled out. No run was made at a negative charge, since the search stops where PBEsol shows no level of the defect's own for more electrons, so such a state isn't ruled out. Not every starting structure settled in the search for a distortion that traps an electron at a charge of +3, so a lower state at a charge of +2 may have been missed.", "These further numbers aren't settled. At a charge of +2 the search for a trapped electron found one that is bound by 0.36 eV, but its level reached the gap's other edge, where this method can't follow it. The distortion that traps the electron costs 0.20 eV, so that its light would peak at 0.14 eV.", "The level (+3/+2) lies inside r²SCAN's own valence band, and would leave the gap if it moved with that edge to HSE06's. The level (+2/+1) lies inside r²SCAN's own valence band, and would leave the gap if it moved with that edge to HSE06's. The charge +2 is stable by only 0.01 eV, which is within this method's error, so it may not be stable at all. With so narrow a gap in r²SCAN the bands are far from parabolic, so the band mass is rough, and so is a shallow level's depth. Only the nearest neighbours are listed, so longer bonds may be left out."]}, "run_times": {"this_property": ["Our DFT code, r²SCAN single point (8 atoms, 75 k-points): 6 s on 4 vCPUs (AMD EPYC).", "Our DFT code, HSE06 single point with band energies, 2 runs (8 atoms, 5×5×5 k-mesh): 45 s (bands at 1 k-point) and 64 s (bands at 3 k-points) on 16 vCPUs (AMD EPYC).", "Our DFT code, HSE06 single point (8 atoms, 5×5×5 k-mesh): 38 s on 16 vCPUs (AMD EPYC).", "Our DFT code, r²SCAN single point with band energies (8 atoms, 147 k-points, bands at 4 k-points): 13 s on 4 vCPUs (Intel Xeon).", "Our DFT code, r²SCAN DFPT permittivity and Born charges with their ground state (8 atoms, 75 k-points): 9.5 min on 4 vCPUs (AMD EPYC).", "Our DFT code, r²SCAN DFPT Γ-point phonons with their ground state (8 atoms, 75 k-points): 7.8 min on 16 vCPUs (AMD EPYC).", "pydefect, finite-size charge corrections, 20 runs: 2 to 3 s each on 4 vCPUs (AMD EPYC), summing to 45 s.", "Its runs, timed or not, include those on the perfect crystal, and any on an element, but not those behind its hull of competing phases."]}}